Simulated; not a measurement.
{"formula": "PuNi2Si2", "space_group": "I4/mmm", "property": "altermagnetism and spin splitting", "method": {"name": "r²SCAN", "program": "dft", "known_error": "Its classing of a given order agreed with a second analysis for all 137 antiferromagnets in our tests, so it is as sure as the calculated order and structure."}, "notes": ["These values belong to the calculated collinear order, which may well not be the real one, and another order would have others.", "The values leave out spin–orbit coupling.", "The remaining notes are on the crystal's structure and ground state.", "A partly filled 5f shell has several states in r²SCAN, and a calculation can end in one that is up to 0.1 eV per atom above the lowest, with another gap and another ranking of the magnetic orders. In our tests, r²SCAN's volumes for metals with moments on plutonium ran from 6% too small to 10% too large.", "The moments on plutonium are the spins alone, without the orbital moment, which opposes the spin and is usually as large or larger. The real moments on plutonium, and their order, may be quite different, and in many such metals they vanish. With five 5f electrons plutonium's real moment is about 1 μB at most, and with six it is zero, so a larger spin here doesn't mean a larger real moment.", "DFT can miss strong correlation in the 5f bands of plutonium, so the real states at the Fermi level may be quite different.", "r²SCAN can give a metal moments that are too large, or that the real one lacks, and can choose the wrong order."], "caution": "The crystal's structure or ground state is in some doubt; see the notes after the results.", "structure": {"cell": {"a": 3.946, "c": 9.631}, "sites": [["Pu", "2a", 0, 0, 0], ["Ni", "4d", 0, 0.5, 0.25], ["Si", "4e", 0, 0, 0.3719]], "relaxed_in": "r²SCAN", "starting_structure": "a calculated one from the Materials Project"}, "values": {"is_altermagnet": false, "largest_spin_moment_within_a_sphere_μB": 4.8}, "ground_state": {"method": "r²SCAN", "program": "dft", "energy_above_hull_meV_per_atom": 0, "magnetic_order": "antiferromagnetic"}, "notes_on_the_results": {"notes": ["In the calculated order, spins are opposed in all of the Pu–Pu pairs at 3.95 Å and in half at 5.57 Å. The real crystal's pattern can be another.", "It isn't an altermagnet, since a translation takes one spin's atoms to the other's, which makes the two spins' bands the same at every k-point. None of the orders that were searched is one.", "The remaining notes are on the crystal's structure and ground state.", "Learned potentials relaxed some other structures of this formula and put them higher, and DFT didn't calculate them, so one may still be lower."]}}